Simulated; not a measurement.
{"formula": "VIr5Al4", "space_group": "P4/mmm", "property": "magnetic ground state among collinear orders", "method": {"name": "r²SCAN", "program": "dft", "known_error": "On metals of V to Ni other than oxides and halides in our tests, it told rightly whether a magnet has a net moment or is an antiferromagnet in 82 of 96, made strong magnets' net moments 14% too large on average, and gave moments to 13 of 22 that have no magnetic order. Its competing phases and elements may have used any of our builds. Put on one zero, their energies agreed within 0.13 meV per atom in nine of ten, but about one magnetic run in fifty ended in another state."}, "notes": ["The moments are spins alone, and a site's is that within a sphere whose radius is about 0.4 of its atom's shortest bond.", "The values with spin–orbit coupling rest on a further run, with no atom moved and the spins started along c. All the others leave it out.", "Plain r²SCAN's moments in the antiferromagnetic metals that we tested were about right where the measured ones are large, but 1 to 2 μB too high where those are about 2 μB or less. Plain r²SCAN also gives moments, small or large, to many metals that have no magnetic order."], "caution": "Some of these results are doubtful; see the notes after them.", "structure": {"cell": {"a": 2.924, "c": 15.806}, "sites": [["V", "1a", 0, 0, 0], ["Ir", "1d", 0.5, 0.5, 0.5], ["Ir", "2h", 0.5, 0.5, 0.1105], ["Ir", "2h", 0.5, 0.5, 0.3073], ["Al", "2g", 0, 0, 0.207], ["Al", "2g", 0, 0, 0.4026]], "relaxed_in": "r²SCAN", "starting_structure": "a calculated one from the Alexandria database"}, "values": {"magnetic_order": "antiferromagnetic", "kind_of_order_is_decided_in_this_method": true, "net_moment_μB_per_formula_unit": 0.0, "site_moments_μB": {"V": [1.01, -1.01]}, "with_spin_orbit": {"sizes_of_spin_moments_μB": {"V": 0.99}}, "without_it_on_the_same_k_points": {"sizes_of_spin_moments_μB": {"V": 0.99}}, "list_of_orders": [{"order": "the ground state's order (spins opposed in half of the V–V pairs at 2.93 Å, half at 4.14 Å and none at 15.77 Å)", "energy_meV_per_magnetic_atom": -8.7}, {"order": "spins opposed in none of the V–V pairs at 2.93 Å, none at 4.14 Å and all at 15.77 Å", "energy_meV_per_magnetic_atom": -2.3}, {"order": "parallel spins", "energy_meV_per_magnetic_atom": 0}, {"order": "spins opposed in 1/4 of the V–V pairs at 2.93 Å, half at 4.14 Å and all at 15.77 Å", "energy_meV_per_magnetic_atom": 7.1}, {"order": "spins opposed in all of the V–V pairs at 2.93 Å, none at 4.14 Å and all at 15.77 Å", "energy_meV_per_magnetic_atom": 28}]}, "ground_state": {"method": "r²SCAN", "program": "dft", "energy_above_hull_meV_per_atom": 15}, "notes_on_the_results": {"notes": ["By their coarse meshes of k-points, the list's energies can be several meV off.", "Spins are opposed in half of the V–V pairs at 2.92 Å and in half at 4.14 Å. The spins form (110) layers 2.1 Å apart, two up and two down.", "This is the lowest state found from nine collinear starts. The list's distances and energies, per V, are from rougher runs with fewer k-points, on the structure relaxed from parallel spins. With the two compared states relaxed and with the full k-points, this state lies 20 meV per V below parallel spins. The list leaves out further states, from +17.6 up.", "In its magnetic order, a distortion shifts atoms by up to 0.04 Å, which is averaged out in the structure that is given."]}}